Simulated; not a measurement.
{"series": "ZrO2 with 2n La on cation sites, n Si on cation sites and n anion vacancies, in a cell of 32 formula units, stress-free", "what_changes": "the number n", "about": "These values are gathered from the members' own records, and the series may have further members that aren't given here. A pair of members is compared in the methods that have both. The methods disagree on it if two put it in opposite orders, each by more than any stated margin, and it's otherwise too close to tell if one is within that margin. Signs are counted likewise. A percentage is null where the mean size is within the margin. Agreement between methods doesn't show that they're right.", "quantities": [{"quantity": "the monoclinic (P2₁/c) phase's energy over the polar phase's, in meV per formula unit", "methods_and_checks": ["DFT, from structures that the learned potential PET-MAD proposed. Each semilocal functional has its own relaxations, and any other method is a single point on those of r²SCAN+rVV10. The nearest checks against measurements follow, for r²SCAN+rVV10. The tetragonal phase's energy over the monoclinic's at 0 K, against the heats of that change in hot HfO2 and ZrO2: 28% too high on 2 values (mark 30%); the change is 98% off. This missed our marks. Whether the dopants with which one lab found a high remanent polarisation (Y, La, Sr, Ba, Nd, Sm and Er) favour polar over monoclinic HfO2, at 6.25%, more than those with a low one (Al, Ga, In, Mg, Co and Ni): 42 of 42 pairs go the right way. This met our marks. The order within either group wasn't tested. Which way HfO2's phases move with more Y, Sr, Ba, Mg or Ce, against experiment: 5 of 6 go the right way. This met our marks. The wrong one is Mg's."], "members": [{"member": "n = 0 (Zr32O64)", "r²SCAN+rVV10": -34.2, "r²SCAN": -50.4, "PBEsol": -52.7, "LDA": -39.5, "HSE06": -62.7, "RPA@r²SCAN": -39.3}, {"member": "n = 1 (Zr29La2SiO63)", "note": "Its own record lists a doubt. The cell that is listed as the monoclinic phase is strongly distorted, and lies 27% of the way to the tetragonal phase.", "r²SCAN": -31.8, "PBEsol": -31.3, "LDA": -14.4, "HSE06": -47.2}, {"member": "n = 2 (Zr26La4Si2O62)", "note": "The polar phase isn't kept in r²SCAN. Its own record lists a doubt. The cell that is listed as the polar phase is strongly distorted, and lies 26% of the way to the tetragonal phase.", "PBEsol": 1.3, "LDA": 11.4, "HSE06": -3.4}]}, {"quantity": "the tetragonal (P4₂/nmc) phase's energy over the polar phase's, in meV per formula unit", "methods_and_checks": ["DFT, from structures that the learned potential PET-MAD proposed. Each semilocal functional has its own relaxations, and any other method is a single point on those of r²SCAN+rVV10. The nearest checks against measurements follow, for r²SCAN+rVV10. The tetragonal phase's energy over the monoclinic's at 0 K, against the heats of that change in hot HfO2 and ZrO2: 28% too high on 2 values (mark 30%); the change is 98% off. This missed our marks. Whether the dopants with which one lab found a high remanent polarisation (Y, La, Sr, Ba, Nd, Sm and Er) favour polar over monoclinic HfO2, at 6.25%, more than those with a low one (Al, Ga, In, Mg, Co and Ni): 42 of 42 pairs go the right way. This met our marks. The order within either group wasn't tested. Which way HfO2's phases move with more Y, Sr, Ba, Mg or Ce, against experiment: 5 of 6 go the right way. This met our marks. The wrong one is Mg's."], "members": [{"member": "n = 0 (Zr32O64)", "r²SCAN+rVV10": 26.8, "r²SCAN": 30.4, "PBEsol": 26.0, "LDA": 10.1, "HSE06": 31.7, "RPA@r²SCAN": 24.3}, {"member": "n = 1 (Zr29La2SiO63)", "r²SCAN+rVV10": -41.4, "r²SCAN": -34.6, "PBEsol": -39.7, "LDA": -56.1, "HSE06": -32.3}, {"member": "n = 2 (Zr26La4Si2O62)", "note": "The polar phase isn't kept in r²SCAN. Its own record lists a doubt. The cell that is listed as the polar phase is strongly distorted, and lies 26% of the way to the tetragonal phase. The cell that is listed as tetragonal is so only on average. It has distorted with the cell's own period, and only 46% of the Hf and Zr that could have eight bonds keep them. An undistorted tetragonal phase would lie higher.", "PBEsol": -69.7, "LDA": -85.6, "HSE06": -61.4}]}, {"quantity": "the polar phase's gap, in eV", "methods_and_checks": ["DFT, from structures that the learned potential PET-MAD proposed. Each semilocal functional has its own relaxations, and any other method is a single point on those of r²SCAN+rVV10. The gap counts a defect's level. The nearest checks against measurements follow. The HSE06 gap, against a film of Hf0.5Zr0.5O2: 6% too high on 1 value (mark 10%). This met our marks."], "members": [{"member": "n = 0 (Zr32O64)", "r²SCAN+rVV10": 4.4, "r²SCAN": 4.4, "PBEsol": 3.87, "LDA": 3.9, "HSE06": 5.52, "G₀W₀@r²SCAN": 5.76}, {"member": "n = 1 (Zr29La2SiO63)", "r²SCAN+rVV10": 4.12, "r²SCAN": 4.12, "PBEsol": 3.64, "LDA": 3.65, "HSE06": 5.24}, {"member": "n = 2 (Zr26La4Si2O62)", "note": "The polar phase isn't kept in r²SCAN. Its own record lists a doubt. The cell that is listed as the polar phase is strongly distorted, and lies 26% of the way to the tetragonal phase.", "r²SCAN+rVV10": 4.13, "PBEsol": 3.67, "LDA": 3.62, "HSE06": 5.24}], "agreement": {"margin": 0.03, "all methods": {"on_each_member's_sign": {"agree": 3, "disagree": 0}, "on_each_pair's_order": {"agree": 2, "disagree": 0, "too_close_to_tell": 1}}, "PBEsol against r²SCAN+rVV10": {"on_each_member's_sign": {"agree": 3, "disagree": 0}, "on_each_pair's_order": {"agree": 2, "disagree": 0, "too_close_to_tell": 1}, "mean_difference": -0.49, "mean_absolute_difference_as_percent_of_the_mean_size": 11.6, "mean_absolute_difference_in_changes_between_members_as_percent_of_their_mean_size": 25.0}, "LDA against r²SCAN+rVV10": {"on_each_member's_sign": {"agree": 3, "disagree": 0}, "on_each_pair's_order": {"agree": 2, "disagree": 0, "too_close_to_tell": 1}, "mean_difference": -0.493, "mean_absolute_difference_as_percent_of_the_mean_size": 11.7, "mean_absolute_difference_in_changes_between_members_as_percent_of_their_mean_size": 14.3}, "HSE06 against r²SCAN+rVV10": {"on_each_member's_sign": {"agree": 3, "disagree": 0}, "on_each_pair's_order": {"agree": 2, "disagree": 0, "too_close_to_tell": 1}, "mean_difference": 1.12, "mean_absolute_difference_as_percent_of_the_mean_size": 26.5, "mean_absolute_difference_in_changes_between_members_as_percent_of_their_mean_size": 3.6}, "r²SCAN against r²SCAN+rVV10": {"on_each_member's_sign": {"agree": 2, "disagree": 0}, "on_each_pair's_order": {"agree": 1, "disagree": 0}, "mean_difference": 0.0, "mean_absolute_difference_as_percent_of_the_mean_size": 0.0, "mean_absolute_difference_in_changes_between_members_as_percent_of_their_mean_size": 0.0}}}, {"quantity": "the barrier to uniform reversal by the tetragonal structure, in meV per formula unit", "methods_and_checks": ["DFT, from structures that the learned potential PET-MAD proposed. Each semilocal functional has its own relaxations, and any other method is a single point on those of r²SCAN+rVV10. A barrier is its top over the starting state, so it leaves out the larger climb from any lower structure on the way. Barriers have no measured values. The nearest checks against measurements follow, for r²SCAN+rVV10. The steepest slope of a uniform reversal's energy against its polarisation, on the route where it's least, against the coercive fields along c of (111) HfO2 films with Ce, Y or Zr: 7.7 times as large on 5 values (mark 50%). This missed our marks. Films switch by nuclei and moving walls."], "members": [{"member": "n = 0 (Zr32O64)", "r²SCAN+rVV10": 42.2, "r²SCAN": 40.8, "PBEsol": 41.5, "LDA": 39.0, "HSE06": 41.1, "RPA@r²SCAN": 45.6}, {"member": "n = 1 (Zr29La2SiO63)", "note": "Its own record lists a doubt. The free path reaches the same state as the route by the tetragonal structure over a lower top whose rows are also in step, so that band's barrier may be only an upper bound. The rest of the free path needn't be uniform, though.", "r²SCAN": 33.7, "PBEsol": 29.7, "LDA": 25.4, "HSE06": 34.2}, {"member": "n = 2 (Zr26La4Si2O62)", "note": "No value, as the reversed state relaxed to a structure nearer to the tetragonal phase."}]}, {"quantity": "the barrier to uniform reversal across the cation planes, in meV per formula unit", "methods_and_checks": ["DFT, from structures that the learned potential PET-MAD proposed. Each semilocal functional has its own relaxations, and any other method is a single point on those of r²SCAN+rVV10. A barrier is its top over the starting state, so it leaves out the larger climb from any lower structure on the way. Barriers have no measured values. The nearest checks against measurements follow, for r²SCAN+rVV10. The steepest slope of a uniform reversal's energy against its polarisation, on the route where it's least, against the coercive fields along c of (111) HfO2 films with Ce, Y or Zr: 7.7 times as large on 5 values (mark 50%). This missed our marks. Films switch by nuclei and moving walls."], "members": [{"member": "n = 0 (Zr32O64)", "r²SCAN+rVV10": 129.1, "r²SCAN": 142.4, "PBEsol": 134.8, "LDA": 130.7, "HSE06": 163.8, "RPA@r²SCAN": 144.0}, {"member": "n = 1 (Zr29La2SiO63)", "r²SCAN+rVV10": 120.6, "r²SCAN": 131.4, "PBEsol": 120.4, "LDA": 118.7, "HSE06": 150.0}, {"member": "n = 2 (Zr26La4Si2O62)", "note": "No value, as the reversed state relaxed to a structure nearer to the tetragonal phase."}], "agreement": {"margin": 2.0, "all methods": {"on_each_member's_sign": {"agree": 2, "disagree": 0}, "on_each_pair's_order": {"agree": 1, "disagree": 0}}, "r²SCAN against r²SCAN+rVV10": {"on_each_member's_sign": {"agree": 2, "disagree": 0}, "on_each_pair's_order": {"agree": 1, "disagree": 0}, "mean_difference": 12.1, "mean_absolute_difference_as_percent_of_the_mean_size": 9.7, "mean_absolute_difference_in_changes_between_members_as_percent_of_their_mean_size": 29.4}, "PBEsol against r²SCAN+rVV10": {"on_each_member's_sign": {"agree": 2, "disagree": 0}, "on_each_pair's_order": {"agree": 1, "disagree": 0}, "mean_difference": 2.75, "mean_absolute_difference_as_percent_of_the_mean_size": 2.4, "mean_absolute_difference_in_changes_between_members_as_percent_of_their_mean_size": 69.4}, "LDA against r²SCAN+rVV10": {"on_each_member's_sign": {"agree": 2, "disagree": 0}, "on_each_pair's_order": {"agree": 1, "disagree": 0}, "mean_difference": -0.15, "mean_absolute_difference_as_percent_of_the_mean_size": 1.4, "mean_absolute_difference_in_changes_between_members_as_percent_of_their_mean_size": 41.2}, "HSE06 against r²SCAN+rVV10": {"on_each_member's_sign": {"agree": 2, "disagree": 0}, "on_each_pair's_order": {"agree": 1, "disagree": 0}, "mean_difference": 32.1, "mean_absolute_difference_as_percent_of_the_mean_size": 25.7, "mean_absolute_difference_in_changes_between_members_as_percent_of_their_mean_size": 62.4}}}, {"quantity": "the barrier on the lowest free path found, in meV per formula unit", "methods_and_checks": ["DFT, from structures that the learned potential PET-MAD proposed. Each semilocal functional has its own relaxations, and any other method is a single point on those of r²SCAN+rVV10. A barrier is its top over the starting state, so it leaves out the larger climb from any lower structure on the way. On a free path the rows of atoms needn't reverse in step, so its barrier depends on the cell's size. The main method is r²SCAN+rVV10. The other methods have only the saddle that is highest in the main one. Barriers have no measured values. The nearest checks against measurements follow, for r²SCAN+rVV10. The steepest slope of a uniform reversal's energy against its polarisation, on the route where it's least, against the coercive fields along c of (111) HfO2 films with Ce, Y or Zr: 7.7 times as large on 5 values (mark 50%). This missed our marks. Films switch by nuclei and moving walls."], "members": [{"member": "n = 0 (Zr32O64)", "note": "Its rows are in step at its top.", "r²SCAN+rVV10": 42.2, "r²SCAN": 40.8, "PBEsol": 41.6, "LDA": 38.3, "HSE06": 40.9}, {"member": "n = 1 (Zr29La2SiO63)", "note": "Its rows are in step at its top. Not every route had a reversed state to search towards.", "r²SCAN+rVV10": 29.8, "r²SCAN": 30.7, "PBEsol": 25.6, "LDA": 23.8, "HSE06": 30.5}, {"member": "n = 2 (Zr26La4Si2O62)", "note": "No value, for a reason that its own record gives."}], "agreement": {"margin": 2.0, "all methods": {"on_each_member's_sign": {"agree": 2, "disagree": 0}, "on_each_pair's_order": {"agree": 1, "disagree": 0}}, "r²SCAN against r²SCAN+rVV10": {"on_each_member's_sign": {"agree": 2, "disagree": 0}, "on_each_pair's_order": {"agree": 1, "disagree": 0}, "mean_difference": -0.25, "mean_absolute_difference_as_percent_of_the_mean_size": 3.2, "mean_absolute_difference_in_changes_between_members_as_percent_of_their_mean_size": 18.5}, "PBEsol against r²SCAN+rVV10": {"on_each_member's_sign": {"agree": 2, "disagree": 0}, "on_each_pair's_order": {"agree": 1, "disagree": 0}, "mean_difference": -2.4, "mean_absolute_difference_as_percent_of_the_mean_size": 6.7, "mean_absolute_difference_in_changes_between_members_as_percent_of_their_mean_size": 29.0}, "LDA against r²SCAN+rVV10": {"on_each_member's_sign": {"agree": 2, "disagree": 0}, "on_each_pair's_order": {"agree": 1, "disagree": 0}, "mean_difference": -4.95, "mean_absolute_difference_as_percent_of_the_mean_size": 13.8, "mean_absolute_difference_in_changes_between_members_as_percent_of_their_mean_size": 16.9}, "HSE06 against r²SCAN+rVV10": {"on_each_member's_sign": {"agree": 2, "disagree": 0}, "on_each_pair's_order": {"agree": 1, "disagree": 0}, "mean_difference": -0.3, "mean_absolute_difference_as_percent_of_the_mean_size": 2.8, "mean_absolute_difference_in_changes_between_members_as_percent_of_their_mean_size": 16.1}}}, {"quantity": "the polarisation that reverses by the tetragonal structure, in μC/cm²", "methods_and_checks": ["DFT, from structures that the learned potential PET-MAD proposed. Each semilocal functional has its own relaxations, and any other method is a single point on those of r²SCAN+rVV10. The nearest checks against measurements follow, for r²SCAN+rVV10. The polarisation by the tetragonal route, against spontaneous ones inferred from Y-doped HfO2 films: 12% off on 3 values (mark 20%). This met our marks. That polarisation, against √3 times the remanent one of (111) HfO2 films with Ce, Y or Zr: 2.1 times as large on 5 values (mark 20%); the changes are 46% off; 2 of 2 go the right way. This missed our marks. A remanent value counts only the part of a film that is polar and switches."], "members": [{"member": "n = 0 (Zr32O64)", "r²SCAN+rVV10": 53.7, "r²SCAN": 51.7, "PBEsol": 54.5, "LDA": 56.4}, {"member": "n = 1 (Zr29La2SiO63)", "r²SCAN+rVV10": 39.9, "r²SCAN": 38.1, "PBEsol": 41.0, "LDA": 41.2}, {"member": "n = 2 (Zr26La4Si2O62)", "note": "No value, as the reversed state relaxed to a structure nearer to the tetragonal phase."}], "agreement": {"margin": 0.3, "all methods": {"on_each_member's_sign": {"agree": 2, "disagree": 0}, "on_each_pair's_order": {"agree": 1, "disagree": 0}}, "r²SCAN against r²SCAN+rVV10": {"on_each_member's_sign": {"agree": 2, "disagree": 0}, "on_each_pair's_order": {"agree": 1, "disagree": 0}, "mean_difference": -1.9, "mean_absolute_difference_as_percent_of_the_mean_size": 4.1, "mean_absolute_difference_in_changes_between_members_as_percent_of_their_mean_size": 1.4}, "PBEsol against r²SCAN+rVV10": {"on_each_member's_sign": {"agree": 2, "disagree": 0}, "on_each_pair's_order": {"agree": 1, "disagree": 0}, "mean_difference": 0.95, "mean_absolute_difference_as_percent_of_the_mean_size": 2.0, "mean_absolute_difference_in_changes_between_members_as_percent_of_their_mean_size": 2.2}, "LDA against r²SCAN+rVV10": {"on_each_member's_sign": {"agree": 2, "disagree": 0}, "on_each_pair's_order": {"agree": 1, "disagree": 0}, "mean_difference": 2.0, "mean_absolute_difference_as_percent_of_the_mean_size": 4.3, "mean_absolute_difference_in_changes_between_members_as_percent_of_their_mean_size": 10.1}}}, {"quantity": "the polarisation that reverses across the cation planes, in μC/cm²", "methods_and_checks": ["DFT, from structures that the learned potential PET-MAD proposed. Each semilocal functional has its own relaxations, and any other method is a single point on those of r²SCAN+rVV10. The nearest checks against measurements follow, for r²SCAN+rVV10. The polarisation by the tetragonal route, against spontaneous ones inferred from Y-doped HfO2 films: 12% off on 3 values (mark 20%). This met our marks. That polarisation, against √3 times the remanent one of (111) HfO2 films with Ce, Y or Zr: 2.1 times as large on 5 values (mark 20%); the changes are 46% off; 2 of 2 go the right way. This missed our marks. A remanent value counts only the part of a film that is polar and switches."], "members": [{"member": "n = 0 (Zr32O64)", "r²SCAN+rVV10": 66.5, "r²SCAN": 67.8, "PBEsol": 66.2, "LDA": 66.1}, {"member": "n = 1 (Zr29La2SiO63)", "r²SCAN+rVV10": 73.6, "r²SCAN": 75.1, "PBEsol": 73.6, "LDA": 74.3}, {"member": "n = 2 (Zr26La4Si2O62)", "note": "No value, as the reversed state relaxed to a structure nearer to the tetragonal phase."}], "agreement": {"margin": 0.3, "all methods": {"on_each_member's_sign": {"agree": 2, "disagree": 0}, "on_each_pair's_order": {"agree": 1, "disagree": 0}}, "r²SCAN against r²SCAN+rVV10": {"on_each_member's_sign": {"agree": 2, "disagree": 0}, "on_each_pair's_order": {"agree": 1, "disagree": 0}, "mean_difference": 1.4, "mean_absolute_difference_as_percent_of_the_mean_size": 2.0, "mean_absolute_difference_in_changes_between_members_as_percent_of_their_mean_size": 2.8}, "PBEsol against r²SCAN+rVV10": {"on_each_member's_sign": {"agree": 2, "disagree": 0}, "on_each_pair's_order": {"agree": 1, "disagree": 0}, "mean_difference": -0.15, "mean_absolute_difference_as_percent_of_the_mean_size": 0.2, "mean_absolute_difference_in_changes_between_members_as_percent_of_their_mean_size": 4.2}, "LDA against r²SCAN+rVV10": {"on_each_member's_sign": {"agree": 2, "disagree": 0}, "on_each_pair's_order": {"agree": 1, "disagree": 0}, "mean_difference": 0.15, "mean_absolute_difference_as_percent_of_the_mean_size": 0.8, "mean_absolute_difference_in_changes_between_members_as_percent_of_their_mean_size": 15.5}}}]}